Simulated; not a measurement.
{"formula": "LaCoGaN", "space_group": "P4/nmm", "property": "Bader charges", "method": {"name": "r²SCAN, with Bader's analysis of the density", "program": "our DFT code", "known_error": "In our tests on over 100 crystals, our DFT code's and VASP's mean charges of an element differed by 0.01 e in the median, and by about 0.3 e at most, in perchlorates, where our DFT code's match a calculation with all the electrons."}, "notes": ["A Bader charge is not an oxidation state: in a salt it's usually smaller, and in an alloy it also counts how the atoms share the space.", "Our own script averages the atoms' charges, and gives any maximum of the density on a bond between two like atoms of a non-metal or metalloid to those atoms.", "Electrons between the atoms, as in an electride, count as an atom's unless the density has a maximum there.", "The remaining notes are on the crystal's structure and ground state.", "r²SCAN puts the magnetic metals Cr, Fe and Co too low in energy beside many of their compounds, so this crystal's energy above the hull may be too high."], "caution": "The crystal's structure or ground state is in some doubt; see the notes after the results.", "values": {"mean_charges_e": {"La": 1.75, "Co": -0.27, "Ga": 0.09, "N": -1.57}, "mean_basin_volumes_Å3": {"La": 20.3, "Co": 14.2, "Ga": 15.3, "N": 14.9}}, "structure": {"origin_choice": 2, "cell": {"a": 3.908, "c": 8.47}, "sites": [["La", "2c", 0.25, 0.25, 0.3438], ["Co", "2c", 0.25, 0.25, 0.836], ["Ga", "2a", 0.75, 0.25, 0], ["N", "2c", 0.25, 0.25, 0.6288]], "relaxed_in": "r²SCAN", "starting_structure": "a calculated one from the Alexandria database"}, "ground_state": {"method": "r²SCAN", "program": "our DFT code", "energy_above_hull_meV_per_atom": 69, "magnetic_order": "antiferromagnetic", "kind_of_order_is_decided_in_this_method": false}, "notes_on_the_results": {"notes": ["The remaining notes are on the crystal's structure and ground state.", "The magnetic order is undecided, since the lowest states are too close to rank with confidence. Only some starts reach its moments, and DFT often gives such a metal moments that the real one lacks, so this one's may not be real."]}, "run_times": {"this_property": ["Our DFT code, r²SCAN single point with Bader charges (8 atoms, 648 k-points, spin-polarised): 3.5 min on 4 vCPUs (AMD EPYC)."]}}